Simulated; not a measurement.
{"formula": "Sr2EuUO6", "space_group": "P2_1/c", "property": "a calculation that gave no result", "of": {"calculation": "Bader's analysis"}, "method": {"name": "Bader's analysis, for the crystal as relaxed in r²SCAN", "program": "dft"}, "notes": ["The remaining notes are on the crystal's structure and ground state.", "r²SCAN can make the volume of a compound of divalent Eu 5% too small. It also binds trivalent Eu too weakly, by about 0.6 eV for each Eu atom beyond its usual error, in our test against measurement.", "A partly filled 5f shell has several states in r²SCAN, and a calculation can end in one that is up to 0.1 eV per atom above the lowest, with another gap and another ranking of the magnetic orders.", "The ground state's moments on uranium are the spins alone, without the orbital moments that spin–orbit coupling brings. The real moments on uranium, and their order, may be quite different, or they may vanish.", "r²SCAN can give a metal moments that are too large, or that the real one lacks, and can choose the wrong order."], "caution": "The crystal's structure or ground state is in some doubt; see the notes after the results.", "structure": {"cell": {"a": 5.993, "b": 6.157, "c": 10.448, "beta": 125}, "sites": [["Sr", "4e", 0.2344, 0.0478, 0.7477], ["Eu", "2a", 0, 0, 0], ["U", "2d", 0.5, 0, 0.5], ["O", "4e", 0.1621, 0.1884, 0.4476], ["O", "4e", 0.2487, 0.7166, 0.4354], ["O", "4e", 0.3733, 0.0484, 0.2645]], "relaxed_in": "r²SCAN", "starting_structure": "a guess, made by putting other elements into another crystal's structure, and relaxing or resizing it with learned potentials"}, "ground_state": {"method": "r²SCAN", "program": "dft", "energy_above_hull_meV_per_atom": 0, "magnetic_order": "antiferromagnetic", "kind_of_order_is_decided_in_this_method": false}, "notes_on_the_results": {"notes": ["The DFT code has no result, since this run didn't finish.", "The remaining notes are on the crystal's structure and ground state.", "Its Eu has a moment of about 6 μB, which marks it as trivalent, or nearly so. The real trivalent ion has no moment in its ground state, since its orbital moment, which is left out here, cancels its spin. r²SCAN also puts its one empty majority-spin 4f level at or just above the Fermi level, which closes any real gap or makes it far too narrow.", "The magnetic order is undecided, since the lowest states are too close to rank with confidence.", "r²SCAN puts europium's filled 4f states too high, which often closes a gap. In that functional the crystal's electrons nearly fill whole bands, so the real one may well be a semiconductor. r²SCAN puts the filled 5f levels of uranium too high and the empty ones too low, which can close a gap. Such salts are usually insulators, so the real crystal may well have a gap."]}, "run_times": {"this_calculation": ["r²SCAN single point with Bader charges, with its SCF unconverged (40 atoms, 144 k-points, spin-polarised): 24 min on 16 vCPUs (Intel Xeon).", "r²SCAN single point with Bader charges, unfinished (40 atoms, 144 k-points, spin-polarised): 5.0 h on 32 vCPUs (Intel Xeon).", "Together these used 166 vCPU-hours."]}}